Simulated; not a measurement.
{"formula": "IrGaAl4", "space_group": "I4_1/amd", "property": "optical response and colour of a metal", "method": {"name": "r²SCAN", "program": "our DFT code", "known_error": "In our tests on 21 metals, its reflectance near 633 nm missed the measured one by 4 percentage points in the median, but by 19 to 28 in copper, TiN and AuAl₂, and in an earlier test by 38 in VN."}, "notes": ["The spectrum is that of independent particles, without local fields or spin–orbit coupling. The free electrons' damping isn't calculated, but taken as 0.1 eV. The transitions between bands are smeared by 0.1 eV, and their lifetimes, which would smooth peaks and dips, are left out.", "A reflectance is a flat surface's at normal incidence, and the colour is that of its mirror reflection in daylight. They and ε are means over polarisations. The film is free-standing and has that mean ε, and the sunlight is AM1.5G. The sphere is far smaller than the wavelength, and a value for a range is a mean over photon energy. The dip is the lowest clear local minimum from 390 to 750 nm, and its place is only rough.", "The lowest plasmon is taken as the first energy at which ε₁ rises through zero with an ε₂ under 2, or under 5 if that zero is sharp. The strongest peak of energy loss can lie far higher. Over 8 eV ε₁ often grazes zero, so the plasmon can be many eV wide, and another zero could have counted. Its energy hasn't been tested against measurement."], "values": {"unscreened_plasma_energy_of_free_electrons_eV": 5.53, "least_unscreened_plasma_energy_over_polarisations_eV": 5.42, "polarisation_of_plasmon_and_onset": "none, as they are those of the mean ε", "lowest_plasmon_eV": 16.67, "interband_onset_eV": null, "reflectance_percent": {"450 nm": 48, "550 nm": 39, "633 nm": 43, "650 nm": 47}, "permittivity_at_633_nm": {"ε1": -1.1, "ε2": 8.4}, "dip_in_reflectance": {"wavelength_nm": 580, "reflectance_percent": 38}, "interband_ε2": {"0.5 eV": 94, "0.75 eV": 39, "1 eV": 24, "1.25 eV": 15, "1.5 eV": 10, "2 eV": 8.2, "3 eV": 19, "5 eV": 7.9}, "plasmonic_quality_−ε1/ε2_at_633_nm": 0.14, "colour_CIELAB": {"L*": 69, "a*": 6, "b*": -9, "C*": 11}, "sunlight_absorbed_by_an_opaque_piece_percent": 36, "daylight_through_a_10_nm_film_percent": 39, "width_of_hyperbolic_range_eV": 0.0, "absorption_of_a_small_sphere_in_water_um2_per_um3": {"400 to 700 nm": 17, "700 to 1350 nm": 6.1}, "mean_interband_ε2_from_800_to_2500_nm": 30}, "structure": {"origin_choice": 2, "cell": {"a": 5.962, "c": 11.786}, "sites": [["Ir", "4a", 0, 0.75, 0.125], ["Ga", "4b", 0, 0.25, 0.375], ["Al", "16f", 0.233, 0, 0]], "relaxed_in": "r²SCAN", "starting_structure": "a calculated one from the Alexandria database"}, "ground_state": {"method": "r²SCAN", "program": "our DFT code", "energy_above_hull_meV_per_atom": 14, "magnetic_order": "none"}, "repeats": [{"of": "a metal's optical spectrum", "report": ["Where the record gives no value, any figure that this repeat has for it isn't a value either.", "Optical spectrum by independent particles, in VASP with r²SCAN, on the structure that r²SCAN relaxed in our DFT code, without local fields or spin–orbit coupling. It takes from our DFT code what the highest bands add to ε₁. The free electrons' damping isn't calculated, but taken as 0.1 eV. VASP smears the transitions by 0.17 eV, against 0.1 in our DFT code, so more of the lowest ones' absorption can show at 0.5 eV. VASP's usual k-meshes left some of the spectrum's values unsettled, so they are all from a denser run.", "The free electrons' plasma energy is 5.36 eV (5.3 across c and 5.5 along c). The mean ε₁ first rises through zero at 1.99 eV, but with an ε₂ of 8.8 that is too damped to count as a plasmon. The lowest zero that is sharp, or has little loss, is the plasmon at 16.61 eV.", "The transitions between bands give a mean ε₂ of 96 at 0.5 eV, 25 at 1 eV, 8.5 at 2 eV, 19 at 3 eV and 7.9 at 5 eV. Up to 8 eV, it has a peak of 19 at 2.9 eV. It is already over 1 at 0.3 eV, the lowest energy that is looked at, so no onset is given. A clear window, in which it stays under 1 just above the plasmon, is looked for only where the plasmon lies under 5 eV.", "At 633 nm (1.96 eV) the mean ε is −0.72 + 8.7i, so that −ε₁/ε₂ is 0.08, and a flat surface reflects 42%, as a mean over polarisations. By axis, ε is −1.2 + 8.2i across c and 0.27 + 9.7i along c.", "It reflects 48% at 450 nm, 38% at 550 nm and 45% at 650 nm, with a dip to 38% at 577 nm. In daylight that is a lightness L* of 69, with a* = 5 (red is positive and green negative) and b* = −9 (yellow is positive and blue negative), for a chroma of 10.", "An opaque piece absorbs 37% of sunlight (AM1.5G), and a free film 10 nm thick, with its ε averaged over directions, would pass 39% of daylight.", "A sphere of it in water, far smaller than the wavelength, has a cross-section for absorption, in μm² for each μm³, of 16 from 400 to 700 nm and 6.5 from 700 to 1350 nm, as means over photon energy. Between 0.5 and 5 eV its most prominent peak is at 1.87 eV, where it is 24 and ε is −3.3 + 8.0i for the polarisation that absorbs most. By 5 eV it has risen further, to 68. The sphere's plasmon needs ε₁ near −3.5 and a small ε₂.", "From 800 to 2500 nm the transitions between bands give a mean ε₂ of 31. Within that range their ε₂ is 96 at 0.5 eV, 42 at 0.75 eV, 25 at 1 eV, 15 at 1.25 eV and 11 at 1.5 eV.", "From 2.97 eV to 3.18 eV, ε₁ is negative for one polarisation and positive for another, and that is the widest of several such stretches. But to count as hyperbolic it has to be larger in size than ε₂ in both, and no such range is 0.05 eV wide. Within that stretch it comes nearest at 3.03 eV, where ε is 1.1 + 18i across c and −1.1 + 20i along c.", "These values are from the mean of the spectra on several k-meshes, whose plasma energies are 5.2, 5.4 and 5.5 eV. The scatter of the plasma energy between VASP's k-meshes moves the following too much for them to count, so they are set aside: plasmonic quality −ε₁/ε₂ at 633 nm, 0.08."]}], "notes_on_the_results": {"notes": ["The free electrons' plasma energy is 5.53 eV (5.4 across c and 5.7 along c). The mean ε₁ first rises through zero at 2.01 eV, but with an ε₂ of 8.7 that is too damped to count as a plasmon. The lowest zero that is sharp, or has little loss, is the plasmon at 16.67 eV.", "Up to 8 eV, the mean ε₂ of the transitions between bands has a local peak of 20 at 2.9 eV. It is already over 1 at 0.3 eV, the lowest energy that is looked at, so no onset is given. A clear window, in which it stays under 1 just above the plasmon, is looked for only where the plasmon lies under 5 eV.", "Between 0.5 and 5 eV, a small sphere of it in water absorbs with its most prominent peak at 1.89 eV, where its cross-section for each volume is 25 μm² per μm³ and ε is −3.5 + 7.6i for the polarisation that absorbs most. By 5 eV that cross-section has risen further, to 68. The sphere's plasmon needs ε₁ near −3.5 and a small ε₂.", "From 2.92 eV to 3.03 eV, ε₁ is negative for one polarisation and positive for another, and that is the widest of several such stretches. But to count as hyperbolic it has to be larger in size than ε₂ in both, and no such range is 0.05 eV wide. Within that stretch it comes nearest at 2.99 eV, where ε is 1.1 + 19i across c and −1.1 + 20i along c."]}, "run_times": {"this_property": ["Our DFT code, r²SCAN single point with independent-particle optics (12 atoms, 288 k-points, 144-point k-mesh for the optics, 116 bands, k·p interpolation between the k-points): 61 s on 4 vCPUs (AMD EPYC)."]}}